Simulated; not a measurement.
{"formula": "C15H18N2O4", "space_group": "P-1", "property": "band gap", "method": {"name": "HSE06, without phonons or spin–orbit coupling, but for the values that name the coupling", "program": "dft", "known_error": ""}, "notes": ["Coordinates of k are in the reciprocal axes of the conventional cell."], "values": {"band_gap_eV": 2.65, "gap_type": "indirect, but nearly direct", "valence_top_at": "zone-boundary point k = (0, 0.5, 0)", "conduction_bottom_at": "zone-boundary point k = (0.5, 0.5, 0)", "least_direct_gap_eV": 2.67, "least_direct_gap_at": "zone-boundary point k = (0, 0.5, 0)", "band_gap_with_spin_orbit_eV": 2.65}, "structure": {"cell": {"a": 6.583, "b": 10.736, "c": 10.844, "alpha": 65.45, "beta": 84.1, "gamma": 80.9}, "sites": [["C", "2i", 0.0205, 0.0557, 0.1457], ["C", "2i", 0.025, 0.9113, 0.3722], ["C", "2i", 0.0341, 0.2151, 0.9041], ["C", "2i", 0.0484, 0.1524, 0.4963], ["C", "2i", 0.0603, 0.6791, 0.2088], ["C", "2i", 0.0759, 0.8353, 0.9698], ["C", "2i", 0.1227, 0.7546, 0.5712], ["C", "2i", 0.1334, 0.6588, 0.7166], ["C", "2i", 0.2567, 0.1246, 0.4391], ["C", "2i", 0.2609, 0.6204, 0.1957], ["C", "2i", 0.2708, 0.4701, 0.4308], ["C", "2i", 0.2799, 0.7748, 0.9594], ["C", "2i", 0.3205, 0.3549, 0.0573], ["C", "2i", 0.3491, 0.2071, 0.7763], ["C", "2i", 0.3717, 0.6679, 0.0688], ["H", "2i", 0.0218, 0.3575, 0.6939], ["H", "2i", 0.0166, 0.5885, 0.7452], ["H", "2i", 0.1039, 0.7171, 0.7799], ["H", "2i", 0.1289, 0.4273, 0.4344], ["H", "2i", 0.1758, 0.0109, 0.1287], ["H", "2i", 0.1728, 0.4201, 0.0373], ["H", "2i", 0.24, 0.5546, 0.4642], ["H", "2i", 0.2484, 0.133, 0.3358], ["H", "2i", 0.2841, 0.5974, 0.7384], ["H", "2i", 0.2861, 0.1853, 0.699], ["H", "2i", 0.296, 0.2468, 0.092], ["H", "2i", 0.3612, 0.1958, 0.436], ["H", "2i", 0.3259, 0.0203, 0.5009], ["H", "2i", 0.3603, 0.8157, 0.8615], ["H", "2i", 0.3841, 0.3893, 0.4936], ["H", "2i", 0.3568, 0.3176, 0.7415], ["H", "2i", 0.3978, 0.3687, 0.1346], ["H", "2i", 0.5023, 0.1508, 0.7988], ["O", "2i", 0.2254, 0.8601, 0.361], ["O", "2i", 0.2305, 0.1573, 0.9008], ["O", "2i", 0.3644, 0.5169, 0.2971], ["O", "2i", 0.4352, 0.3987, 0.9317], ["N", "2i", 0.0726, 0.9875, 0.7351], ["N", "2i", 0.2862, 0.7606, 0.4887]], "relaxed_in": "r²SCAN+rVV10", "starting_structure": "a measured one from the Crystallography Open Database"}, "ground_state": {"method": "r²SCAN+rVV10", "program": "dft", "energy_above_hull_meV_per_atom": 263, "band_gap_eV": 1.98, "magnetic_order": "none"}, "notes_on_the_results": {"notes": ["Spin–orbit coupling doesn't change the gap in r²SCAN on this structure, and so is taken not to change HSE06's."]}, "run_times": {"this_property": ["HSE06 single point with band energies (78 atoms, 18 k-points, bands at 8 k-points): 68 s on 32 vCPUs (Intel Xeon).", "r²SCAN single point, 2 runs (78 atoms): 16 s (18 k-points) and 36 s (60 k-points) on 16 vCPUs (Intel Xeon).", "r²SCAN single point with band energies, 2 runs (78 atoms, 18 k-points): 39 s (bands at 29 k-points) and 47 s (bands at 75 k-points) on 16 vCPUs (Intel Xeon).", "r²SCAN+SOC single point with band energies (78 atoms, 18 k-points, with a search for the band edges over many further k-points): 68 s on 16 vCPUs (Intel Xeon).", "Together these used 91 vCPU-minutes.", "Of these, the runs added for a study of the band edges with spin–orbit coupling (methods run: r²SCAN, r²SCAN+SOC) used 55 vCPU-minutes.", "A calculation may also rest on runs that weren't added for it."]}}